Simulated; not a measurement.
{"formula": "RaMn(CO3)F2", "space_group": "P6_3/m", "property": "orbital make-up of the electronic states", "method": {"name": "r²SCAN+U (U = 1.7 eV on Mn), with Löwdin's projections of the states", "program": "our DFT code", "known_error": "In our tests on eleven compounds of Cr to Ni, VASP's U, which acts on other orbitals than our DFT code's, gave the d states 1 to 9 points more of the valence edge, in one made the lowest empty state another band's, and moved the d states' centre up by up to 0.4 eV and the anion's p down by up to 0.6 in the five where those were compared, while another choice of orbitals often changes a share by 10 to 60% of itself."}, "notes": ["Our DFT code projects the states on free atoms' orbitals, made orthogonal by Löwdin's method, and our own script averages over energy, so counts and shares are approximate.", "A shell's centre is the mean energy of the middle 80% of its filled states, over all its element's atoms, and its marks are the means around their 10% and 90% points. Its count includes its share of the bonds, so a formally empty shell has one too.", "What a shell has below the lowest energy that is counted, as in the 2s bands of N, O and F, is left out, so its count can be short.", "Energies are from the valence-band top, and states are counted down to −12 eV. A shell may have gaps between its marks, so its centre is a mean and needn't be a level. Weight in a distant band can pull a mark far out, and the centre too.", "The U lowers the filled states of the shell that it acts on and raises the empty ones, so these figures depend on its size.", "The shares of the highest filled and the lowest empty state are means over any states that are degenerate with them. Those within 0.3 eV can differ, since a flatter band nearby can outweigh that state.", "The rest of the states lies in shells that aren't named, such as most elements' outer s, or in no orbital, as between the atoms. At the lowest empty state it is so large that the named shells are a poor description. Most metals' empty p shells aren't projected on, so their neighbours' counts and shares take in part of that weight.", "The empty d shell of Ra is projected on for the shares, and not for the counts.", "The d shell of Ra is wide enough to take in part of the neighbours' states, so its weight in the filled states can be too high.", "The values leave out spin–orbit coupling.", "The remaining notes are on the crystal's structure and ground state.", "Nearly all the compounds of Ra from which the hull is built are copies of like elements' compounds, so a missing competing phase is likelier than usual.", "In our tests on oxides of divalent Mn or Ni, the gap in r²SCAN with a U was mostly too narrow, by up to 1.8 eV.", "r²SCAN+U can choose the wrong magnetic order, or give one to a crystal that really has none."], "values": {"filled_shells": {"Mn 3d": {"electrons_per_atom": 5.2, "centre_eV": -2.22, "lower_mark_eV": -4.7, "upper_mark_eV": -0.3}, "C 2p": {"electrons_per_atom": 1.4, "centre_eV": -7.03, "lower_mark_eV": -7.8, "upper_mark_eV": -6.3}, "O 2p": {"electrons_per_atom": 4.9, "centre_eV": -4.39, "lower_mark_eV": -8.3, "upper_mark_eV": -1.8}, "F 2p": {"electrons_per_atom": 5.8, "centre_eV": -3.82, "lower_mark_eV": -4.8, "upper_mark_eV": -2.7}}, "shares_within_0.3_eV_of_the_valence_band_top_percent": {"Mn 3d": 58, "F 2p": 20, "O 2p": 18, "Ra 6d": 1, "the rest": 2}, "shares_within_0.3_eV_of_the_conduction_band_bottom_percent": {"Mn 3d": 36, "C 2p": 23, "O 2p": 11, "Ra 6d": 8, "F 2p": 2, "the rest": 20}, "shares_of_the_highest_filled_state_percent": {"Mn 3d": 60, "F 2p": 22, "O 2p": 16, "the rest": 2}, "shares_of_the_lowest_empty_state_percent": {"Ra 6d": 1, "O 2p": 1, "Mn 3d": 1, "the rest": 97}}, "structure": {"cell": {"a": 4.971, "c": 10.152}, "sites": [["Ra", "2b", 0, 0, 0], ["Mn", "2c", "1/3", "2/3", 0.25], ["C", "2d", "2/3", "1/3", 0.25], ["O", "6h", 0.378, 0.124, 0.25], ["F", "4f", "1/3", "2/3", 0.0474]], "relaxed_in": "r²SCAN+U (U = 1.7 eV on Mn)", "starting_structure": "a guess, made by putting other elements into another crystal's structure, with its cell estimated from like compounds, by learned potentials and a fit to DFT's volumes"}, "ground_state": {"method": "r²SCAN+U", "program": "our DFT code", "energy_above_hull_meV_per_atom": 0, "magnetic_order": "antiferromagnetic"}, "run_times": {"this_property": ["Our DFT code, r²SCAN+U single point with density of states, 2 runs (32 atoms, 45 k-points, 462-point k-mesh for the density of states, spin-polarised): 6.1 to 17 min each on 16 vCPUs (Intel Xeon).", "Of these, the runs added for the analysis of the shells (methods run: r²SCAN+U) used 4.4 vCPU-hours.", "Of these, the runs added for the analysis of the band edges (methods run: r²SCAN+U) used 97 vCPU-minutes.", "A calculation may also rest on runs that weren't added for it."]}}